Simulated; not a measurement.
{"property": "how strain changes a hop's barrier", "host": "wurtzite GaN", "formula": "GaN", "defect": "Ge on a site of Ga paired with a vacancy of Ga", "symbol": "Ge_Ga–v_Ga", "method": "Plane-wave PAW DFT, in a supercell of 156 sites with one k-point away from Γ, Gaussian smearing of 0.01 eV and no symmetry, at 0 K and without vibrations, dispersion or spin–orbit coupling. The starts are the lowest form and the highest saddle of the lowest path for long-range travel that a search with elastic bands had found in r²SCAN, without strain and with an older build. That path keeps the vacancy within 4.5 Å of the guest. r²SCAN relaxed the atoms to 0.005 eV/Å without strain, and to 0.01 at each strain of the series. The saddle, to twice those forces, came from a minimum-mode search that tested its curvature and order once but not its ends, and was mostly followed by relaxations across that mode and our own Newton steps along it. HSE06 and PBEsol each moved the atoms again, without strain. Each method has its own lattice and elastic constants, and its cutoff's middle is 570 eV in r²SCAN, 510 eV in HSE06 and 510 eV in PBEsol. Each relaxed cell was searched for lower electronic states. A strained one starts from the unstrained structure and magnetic order, so another form may come lower under strain. Dipoles come from the stress less the perfect supercell's, averaged over the defect's own symmetry. Charged formation energies have Kumagai and Oba's correction, with r²SCAN's static permittivity and its slope in the strain. Their dipoles take the band edge's own slope, in place of the program's estimated offset. A barrier is a plain difference of energies.", "known_error": "This kind missed its check against measurements. The main methods missed five measured migration volumes, all small, by 93% of their mean size on average. Only one was in a host with a gap, germanium, where r²SCAN has the right sign but over twice the size. No saddle's anisotropy was checked. A migration volume can depend on the supercell's size, mostly in oxides and Ge. In r²SCAN a larger supercell changed 13 of 77 migration volumes by over 10% and 0.5 Å³, with a median of 19% among those. Ten of them were among the 32 in oxides, and two among the five in Ge.", "definitions": "Strain and stress are positive in tension. The conventional cell's a lies along x and its b in the plane of x and y, and tensors are listed as xx, yy, zz, yz, xz and xy. The elastic dipole is minus the formation energy's slope in the strain, with the atoms' chemical potentials fixed. The relaxation volume is that energy's slope in the pressure, where 1 Å³ is 6.24 meV/GPa. It's the crystal's change of volume at a fixed number of sites. An atom's listed neighbours are only its nearest, and may leave out bonds that are over about a tenth longer. So these volumes and the series leave out the new site that a vacancy's atom may take elsewhere, which its formation volume and enthalpy would include. A charged defect's values depend on where its electrons go, and have the Fermi level tied to the valence band's top unless they name the conduction band. Where a strain splits either edge, dipoles and slopes take its mean. The barrier is the saddle's energy over the lowest form's, which needn't lie beside it, and leaves out the defect's formation. The migration dipole is the saddle's less the mean over the lowest form's orientations, and a positive migration volume means that pressure raises the barrier. Under biaxial strain the crystal is a film on the named plane with a free face, and under uniaxial stress a bar along the named direction with free sides, both by linear elasticity. Slopes are for the printed orientation under each equivalent plane or direction. The series takes at each sign the one that lowers the energy most, as if the defect could turn, and does so for the form and the saddle separately, so it gives the easiest copy of this hop, which needn't be enough for long-range travel. The barrier's slopes hold only while a strain splits the lowest form's orientations by less than kT.", "notes": ["Another form lay within 0.15 eV of the lowest, and could fall below it under strain.", "This charge needn't be the stable one at a given Fermi level.", "Without strain, one such path runs only within one plane, or any equivalent one, and the search found none as low that spreads further."], "host_crystal": {"space_group": "P6_3mc", "a_b_c_Å": {"r²SCAN": [3.184, 3.184, 5.184], "HSE06": [3.185, 3.185, 5.178], "PBEsol": [3.183, 3.183, 5.185]}, "volume_per_atom_Å3": {"r²SCAN": 11.38, "HSE06": 11.37, "PBEsol": 11.37}, "bulk_modulus_GPa": {"r²SCAN": 196, "HSE06": 199, "PBEsol": 189}, "elastic_constants_in_r²SCAN_GPa": {"C11": 362, "C12": 133, "C13": 94, "C33": 400, "C44": 98, "C66": 115}, "band_gap_eV": {"r²SCAN": 2.37, "HSE06": 3.22, "PBEsol": 1.89}, "gap_under_pressure_meV_per_GPa": {"r²SCAN": 35.7, "HSE06": 38.6, "PBEsol": 34.9}}, "lowest_form": {"charge": -2, "net_spin_μB": 0, "structure_in_r²SCAN": {"point_group_within_0.1_Å": "m", "in_words": "One Ge has 4 N at 1.79 to 1.91 Å, and lies on a site of Ga, which in the perfect crystal has 4 neighbours at a mean 1.95 Å. A site of Ga, which in the perfect crystal has 4 neighbours at a mean 1.95 Å, is empty, with 4 N at 2.12 to 2.19 Å from its middle.", "nearest_atoms_Å": ["Ge -0.80 0.46 -1.27", "N -0.98 0.56 0.50", "N 0.74 -0.42 -1.94", "N -2.33 -0.44 -1.96", "N -0.79 2.24 -1.96", "N 0.80 -2.47 0.59", "N 2.54 0.55 0.59", "N 0.80 -0.46 3.41"]}, "Bader_charges_and_volumes_in_r²SCAN": "Ge +2.07 e and 8.8 Å³; the perfect host's Ga +1.67 e and 9.2 Å³; the perfect host's N -1.67 e and 13.6 Å³", "elastic_dipole_eV": {"r²SCAN": [0.2, 0.4, 4.8, -0.2, 0.4, 0.1], "HSE06": [1.4, 1.5, 5.4, -0.3, 0.5, 0.1], "PBEsol": [0.0, 0.1, 4.7, -0.2, 0.4, 0.1]}, "relaxation_volume_Å3": {"r²SCAN": 1.5, "HSE06": 2.3, "PBEsol": 1.3}, "relaxation_volume_with_the_Fermi_level_at_the_conduction_band_Å3": {"r²SCAN": -10.0, "HSE06": -10.1, "PBEsol": -9.9}}, "saddle": {"charge": -2, "net_spin_μB": 0, "structure_in_r²SCAN": {"point_group_within_0.1_Å": "m", "in_words": "One Ge lies between the sites, with 1 N at 1.76 Å. A site of Ga, which in the perfect crystal has 4 neighbours at a mean 1.95 Å, is empty, with 4 N at 1.93 to 2.10 Å from its middle. A site of Ga, which in the perfect crystal has 4 neighbours at a mean 1.95 Å, is empty, with 4 N at 1.93 to 2.09 Å from its middle.", "nearest_atoms_Å": ["Ge 0.00 0.25 0.19", "N 0.00 -1.18 -0.83", "N 1.40 -0.06 1.83", "N -1.40 -0.06 1.82", "N 1.41 1.72 -0.66", "N -1.41 1.72 -0.66", "N 3.31 -1.11 -0.77", "N -3.31 -1.11 -0.77"]}, "Bader_charges_and_volumes_in_r²SCAN": "Ge +1.92 e and 9.6 Å³", "elastic_dipole_eV": {"r²SCAN": [-12.6, 3.3, 0.6, 3.9, 0.0, 0.0], "HSE06": [-12.4, 4.0, 0.5, 4.1, 0.0, 0.0], "PBEsol": [-12.4, 2.8, 0.6, 3.6, 0.0, 0.0]}, "relaxation_volume_Å3": {"r²SCAN": -2.4, "HSE06": -2.1, "PBEsol": -2.6}, "relaxation_volume_with_the_Fermi_level_at_the_conduction_band_Å3": {"r²SCAN": -13.8, "HSE06": -14.5, "PBEsol": -13.8}}, "hop": {"largest_moves_between_its_ends": "Ge by (3.1, 0.0, 0.0) Å", "barrier_eV": {"r²SCAN": 2.63, "HSE06": 2.77, "PBEsol": 2.37}, "migration_dipole_eV": {"r²SCAN": [-12.9, 3.0, -4.2, 3.9, 0.0, 0.0], "HSE06": [-13.9, 2.6, -5.0, 4.1, 0.0, 0.0], "PBEsol": [-12.4, 2.7, -4.1, 3.6, 0.0, 0.0]}, "migration_volume_Å3": {"r²SCAN": -3.8, "HSE06": -4.4, "PBEsol": -3.9}, "slopes_of_the_barrier": {"meV_per_%_of_biaxial_strain": {"(0 0 1)": {"r²SCAN": 79, "HSE06": 89, "PBEsol": 77}}, "meV_per_%_of_strain_under_uniaxial_stress": {"[1 0 0]": {"r²SCAN": 132, "HSE06": 139, "PBEsol": 126}, "[1 1 0], [0 1 0]": {"r²SCAN": -26, "HSE06": -24, "PBEsol": -24}}}, "classical_rates_with_an_assumed_prefactor_of_1e13_per_s": {"at_400_°C": {"log10_of_hops_per_s": {"r²SCAN": -6.7, "HSE06": -7.7, "PBEsol": -4.8}, "factor_at_1_GPa_of_pressure": {"r²SCAN": 1.5, "HSE06": 1.6, "PBEsol": 1.5}, "range_of_the_methods_in_decades": 3.0}, "at_1000_°C": {"log10_of_hops_per_s": {"r²SCAN": 2.6, "HSE06": 2.0, "PBEsol": 3.6}, "factor_at_1_GPa_of_pressure": {"r²SCAN": 1.2, "HSE06": 1.3, "PBEsol": 1.2}, "range_of_the_methods_in_decades": 1.6}}}, "agreement_of_the_methods": "Each of the defect's volumes and slopes has 3 methods. Of the 8 that aren't close to zero, they agree on every sign, and their range is a median 11% of the largest size.", "series_in_r²SCAN": {"hydrostatic_pressure": {"volume_change_%": [-1.5, 0.0, 1.5], "pressure_GPa": [3.05, 0.0, -2.84], "lowest_form": {"mean_distance_from_Ge_to_its_4_nearest_N_Å": [1.868, 1.876, 1.884], "mean_distance_from_an_empty_site_of_Ga_to_its_neighbours_Å": [2.11, 2.144, 2.176]}, "saddle": {"mean_distance_from_Ge_to_its_1_nearest_N_Å": [1.752, 1.757, 1.762], "mean_distance_from_an_empty_site_of_Ga_to_its_neighbours_Å": [1.981, 2.002, 2.023]}, "barrier_eV": [2.557, 2.63, 2.698]}, "biaxial_strain_on_(0 0 1)": {"strain_%": [-2.0, -1.0, 0.0, 1.0, 2.0], "stress_GPa": [-9.67, -4.67, 0.0, 4.32, 8.31], "volume_change_per_unit_strain": 1.53, "lowest_form": {"mean_distance_from_Ge_to_its_4_nearest_N_Å": [1.857, 1.866, 1.876, 1.885, 1.895], "mean_distance_from_an_empty_site_of_Ga_to_its_neighbours_Å": [2.072, 2.107, 2.144, 2.181, 2.218]}, "saddle": {"mean_distance_from_Ge_to_its_1_nearest_N_Å": [1.746, 1.752, 1.757, 1.762, 1.768], "mean_distance_from_an_empty_site_of_Ga_to_its_neighbours_Å": [1.958, 1.98, 2.002, 2.026, 2.049]}, "barrier_eV": [2.46, 2.548, 2.63, 2.705, 2.77]}, "uniaxial_stress_along_[1 0 0]_unless_another_is_named": {"strain_%": [-1.0, 0.0, 1.0], "stress_GPa": [-3.1, 0.0, 2.98], "volume_change_per_unit_strain": 0.52, "lowest_form": {"direction": ["[1 0 0]", null, "[1 1 0]"], "mean_distance_from_Ge_to_its_4_nearest_N_Å": [1.873, 1.876, 1.879], "mean_distance_from_an_empty_site_of_Ga_to_its_neighbours_Å": [2.131, 2.144, 2.155]}, "saddle": {"direction": ["[1 0 0]", null, "[1 1 0]"], "mean_distance_from_Ge_to_its_1_nearest_N_Å": [1.758, 1.757, 1.761], "mean_distance_from_an_empty_site_of_Ga_to_its_neighbours_Å": [1.994, 2.002, 2.01]}, "barrier_eV": [2.498, 2.63, 2.604]}}, "run_times": ["r²SCAN relaxation and search for lower states of the perfect supercell, in the DFT code (156 atoms): 181 s on 8 vCPUs (AMD EPYC).", "r²SCAN relaxation and search for lower states, in the DFT code (155 atoms): 225 s on 8 vCPUs (AMD EPYC).", "r²SCAN relaxations and searches for lower states under strain of the perfect supercell, in the DFT code, 4 runs (156 atoms): 207 to 513 s each on 8 vCPUs (AMD EPYC).", "r²SCAN relaxations and searches for lower states under strain, in the DFT code (155 atoms): 1,433 s on 8 vCPUs (AMD EPYC).", "r²SCAN saddle search and search for lower states, in the DFT code (155 atoms): 959 s on 8 vCPUs (AMD EPYC).", "r²SCAN saddle searches and searches for lower states under strain, in the DFT code (155 atoms): 1,193 s on 8 vCPUs (AMD EPYC).", "HSE06 relaxation and search for lower states of the perfect supercell, in the DFT code (156 atoms): 30 s on one H200.", "HSE06 relaxation and search for lower states, in the DFT code (155 atoms): 27 s on one H200.", "HSE06 saddle search and search for lower states, in the DFT code (155 atoms): 30 s on one H100.", "PBEsol relaxation and search for lower states of the perfect supercell, in the DFT code (156 atoms): 77 s on 8 vCPUs (AMD EPYC).", "PBEsol relaxation and search for lower states, in the DFT code (155 atoms): 87 s on 8 vCPUs (AMD EPYC).", "PBEsol saddle search and search for lower states, in the DFT code (155 atoms): 82 s on 8 vCPUs (AMD EPYC)."]}